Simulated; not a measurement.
{"formula": "TeSe", "space_group": "Cmcm", "property": "optical response and colour of a metal", "method": {"name": "r²SCAN+rVV10", "program": "dft", "known_error": "In our tests on 21 metals, its reflectance near 633 nm missed the measured one by 4 percentage points in the median, but by 19 to 28 in copper, TiN and AuAl₂, and in an earlier test by 38 in VN."}, "notes": ["The spectrum is that of independent particles, without local fields or spin–orbit coupling. The free electrons' damping isn't calculated, but taken as 0.1 eV. The transitions between bands are smeared by 0.1 eV, and their lifetimes, which would smooth peaks and dips, are left out.", "A reflectance is a flat surface's at normal incidence, and the colour is that of its mirror reflection in daylight. They and ε are means over polarisations. The film is free-standing and has that mean ε, and the sunlight is AM1.5G. The sphere is far smaller than the wavelength, and a value for a range is a mean over photon energy.", "The lowest plasmon is taken as the first energy at which ε₁ rises through zero with an ε₂ under 2, or under 5 if that zero is sharp. The strongest peak of energy loss can lie far higher."], "caution": "The crystal's structure or ground state is in some doubt; see the notes after the results.", "values": {"unscreened_plasma_energy_of_free_electrons_eV": 9.1, "least_unscreened_plasma_energy_over_polarisations_eV": 8.05, "polarisation_of_plasmon_and_onset": "along a", "lowest_plasmon_eV": 6.03, "interband_onset_eV": null, "reflectance_percent": {"450 nm": 92, "550 nm": 93, "633 nm": 93, "650 nm": 93}, "permittivity_at_633_nm": {"ε1": -36, "ε2": 8.0}, "interband_ε2": {"0.5 eV": 160, "0.75 eV": 124, "1 eV": 55, "1.25 eV": 27, "1.5 eV": 15, "2 eV": 6.5, "3 eV": 2.1, "5 eV": 0.45}, "plasmonic_quality_−ε1/ε2_at_633_nm": 4.5, "colour_CIELAB": {"L*": 97, "a*": 0, "b*": 1, "C*": 1}, "sunlight_absorbed_by_an_opaque_piece_percent": 7, "daylight_through_a_10_nm_film_percent": 22, "width_of_hyperbolic_range_eV": 0.21, "absorption_of_a_small_sphere_in_water_um2_per_um3": {"400 to 700 nm": 3.7, "700 to 1350 nm": 0.65}, "mean_interband_ε2_from_800_to_2500_nm": 70}, "structure": {"cell": {"a": 5.816, "b": 8.295, "c": 4.446}, "sites": [["Te", "4c", 0, 0.1275, 0.25], ["Se", "4c", 0, 0.6289, 0.25]], "relaxed_in": "r²SCAN+rVV10", "starting_structure": "a calculated one from the Alexandria database"}, "ground_state": {"method": "r²SCAN+rVV10", "program": "dft", "energy_above_hull_meV_per_atom": 125, "magnetic_order": "none"}, "notes_on_the_results": {"notes": ["The free electrons' plasma energy is 9.10 eV (10.7 along a, 8.1 along b and 8.4 along c). The plasmon is given for light polarised along a, where the crystal conducts best. With the transitions between bands, the lowest plasmon lies at 6.03 eV, where that polarisation's ε₁ rises through zero and ε₂, with the free electrons' part, is 0.43. By axis, the lowest plasmons are: 6.03 eV along a, 5.79 eV along b and 6.33 eV along c.", "For light polarised along a, the ε₂ of the transitions between bands is already over 1 at 0.3 eV, the lowest energy that is looked at, so no onset is given. But it falls under 1 higher up. Counting only energies below 5 eV, it stays there longest from 3.09 eV, and that stretch ends at 6.90 eV. A clear window, in which it stays under 1 just above the plasmon, is looked for only where the plasmon lies under 5 eV.", "At 633 nm, depending on the polarisation, it reflects 96% along a, 91% along b and 92% along c, a contrast of 6 points by the unrounded values.", "Between 0.5 and 5 eV, a small sphere of it in water absorbs with its most prominent peak at 4.82 eV, where its cross-section for each volume is 673 μm² per μm³ and ε is −3.5 + 0.46i for the polarisation that absorbs most. The sphere's plasmon needs ε₁ near −3.5 and a small ε₂.", "From 5.94 eV to 6.15 eV the crystal is hyperbolic: ε₁ is negative for one polarisation and positive for another, and in both larger in size than ε₂. The loss matters least at 6.04 eV, where ε is 0.02 + 0.43i along a, 0.61 + 0.35i along b and −0.68 + 0.40i along c. Its lower end is set by the positive ε₁, and just beyond it ε is 0.34 + 0.36i along b. Its upper end is set by the negative ε₁, and just beyond it ε is −0.39 + 0.40i along c.", "The remaining notes are on the crystal's structure and ground state.", "Another structure of this formula, one from the Materials Project in space group P1, whose strongest bonds, judged by their lengths, form chains, lies 123 meV per atom below the crystal."]}, "run_times": {"this_property": ["r²SCAN+rVV10 single point with independent-particle optics (4 atoms, 576 k-points, 288-point k-mesh for the optics, 65 bands, k·p interpolation between the k-points): 56 s on 4 vCPUs (AMD EPYC)."]}}